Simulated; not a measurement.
{"material": "amorphous Al₂O₃ on Ga₂AsP", "family": "amorphous insulators on silicon, germanium and other cubic channels", "design": {"channel": "Ga2AsP", "host": "Al", "guest": "Al", "share": 0.3, "nitrogen": 0}, "what": "one periodic stack of amorphous Al₂O₃ and Ga₂AsP(001), with two interfaces", "formula": "Al60Ga48As20O102P20", "method": "A stack is periodic, with two abrupt interfaces on Ga₂AsP(001), and has no native oxide, interlayer, hydrogen or fixed charge. Both of the channel's faces end in Ga. The insulator has just enough extra anions to take the electrons of the faces' cut bonds. The channel is an unstrained, ordered cell of eight atoms, and not a random alloy. The insulator was melted and quenched between the faces by the learned potential PET-MAD, with every mass set to 25 u, under restraints that keep the channel whole, its back bonds free of anions, the anions apart and the film unpolarised. Then r²SCAN relaxed it for up to about eight steps at one k-point, with the channel's inner planes held, and lined up the two sides by the potentials at their atoms. The insulator's edges are medians over 6 cells of the glass alone, which PET-MAD quenched and r²SCAN relaxed. They are from PBE0 with 1/ε∞ of exact exchange, in one snapshot of PET-MAD's zero-point and 300 K vibrations. The channel's edges are HSE06's at r²SCAN's lattice, with the valence edge raised as spin–orbit coupling raises r²SCAN's. The code is our DFT code, but for the channel's lattice and spin–orbit shift and the glass's ε∞, which are VASP's.", "check_against_measurements": {"summary": "This method failed its check, against internal photoemission from one group on 12 channels and photoemission from seven groups on silicon. Between channels, a change in the insulator's conduction edge over the channel's valence edge was 0.68 eV off (root mean square), where 0.5 was allowed and predicting no change gives 0.70. A change of insulator was 0.69 eV off for electrons, against 0.64, and 0.87 for holes, against 0.92. Without silica, both were about twice as far off as predicting no change. Against internal photoemission, the conduction edges of insulators other than silica lay 0.5 eV too low on silicon, on average, and 0.5 eV too high on germanium. Barriers for holes were 0.7 eV too high on average, and Al₂O₃'s and HfO₂'s on silicon 0.9 to 2.3 eV too high. Nine of the alloy channels weren't compared, SiGe among them. The channel's gap, which the barrier for electrons subtracts, is unchecked, as are the density, the permittivity and the bonds.", "properties": {}}, "caveats": ["The potential feels no long-range field, and it sets where the ions near the interface end up, and so the interface's dipole. Melting eight pairs again in r²SCAN moved their mean barriers by up to 0.7 eV, and the standard errors leave that out.", "A stack has a gap if r²SCAN gives it over 0.3 eV at its one k-point. The others are averaged in, and the mean is unsound if they are the majority.", "By our own rule, a cell is partly crystallised if its cations' strongest Bragg peak is over half a perfect crystal's. Glassy ones have 0.15 to 0.4 of it, and some lie between.", "The hybrid's gaps of these glasses can miss those of real films by about 2 eV either way. Silica's is 9.9 eV against a measured 8.9 (Afanas'ev and Stesmans, 2000)."], "this_stack": {"electron_barrier_ev": 1.976, "hole_barrier_ev": 3.459, "r2scan_gap_at_one_k_point_ev": 1.945}, "mean_of_all_stacks": {"electron_barrier_ev": 2.061, "hole_barrier_ev": 3.374, "percent_with_a_gap": 100.0}, "partly_crystallised": false, "strongest_bragg_peak_of_the_cations": 0.176, "mean_atom_of_the_channel_faces": {"bonds_to_insulator_anions": 2.0, "bonds_to_insulator_cations": 0.312, "bonds_along_the_face": 0.0, "share_with_under_four_bonds": 0.0}, "largest_force_left_ev_angstrom": 0.164, "quench_ps": 13.8, "structure_from_learned_potential": {"lattice_angstrom": [[11.115, 0.0, 0.0], [0.0, 11.115, 0.0], [0.0, 0.0, 31.89]], "sites_fractional": [["Ga", 0.0171, 0.0187, 0.4294], ["Ga", 0.2417, 0.2296, 0.442], ["Ga", 0.0247, 0.5104, 0.4358], ["Ga", 0.2098, 0.7587, 0.4436], ["Ga", 0.5207, 0.0017, 0.4313], ["Ga", 0.7236, 0.2388, 0.4377], ["Ga", 0.5301, 0.5343, 0.4382], ["Ga", 0.734, 0.743, 0.4293], ["P", 0.1347, 0.3697, 0.3959], ["As", 0.3733, 0.1213, 0.3941], ["P", 0.1193, 0.8732, 0.3898], ["As", 0.3667, 0.6369, 0.4003], ["P", 0.6168, 0.378, 0.3948], ["As", 0.8675, 0.131, 0.3926], ["P", 0.6157, 0.8672, 0.3862], ["As", 0.877, 0.6159, 0.393], ["Ga", 0.0039, 0.2521, 0.3498], ["Ga", 0.2464, 0.9977, 0.3485], ["Ga", 0.9993, 0.7457, 0.3481], ["Ga", 0.2504, 0.5018, 0.3516], ["Ga", 0.5006, 0.2501, 0.3495], ["Ga", 0.7457, 0.9978, 0.3485], ["Ga", 0.492, 0.7439, 0.3478], ["Ga", 0.744, 0.4945, 0.3494], ["P", 0.125, 0.125, 0.305], ["As", 0.375, 0.375, 0.305], ["P", 0.125, 0.625, 0.305], ["As", 0.375, 0.875, 0.305], ["P", 0.625, 0.125, 0.305], ["As", 0.875, 0.375, 0.305], ["P", 0.625, 0.625, 0.305], ["As", 0.875, 0.875, 0.305], ["Ga", 0.0044, 0.0, 0.2614], ["Ga", 0.2456, 0.25, 0.2614], ["Ga", 0.0044, 0.5, 0.2614], ["Ga", 0.2456, 0.75, 0.2614], ["Ga", 0.5044, 0.0, 0.2614], ["Ga", 0.7456, 0.25, 0.2614], ["Ga", 0.5044, 0.5, 0.2614], ["Ga", 0.7456, 0.75, 0.2614], ["P", 0.125, 0.375, 0.2178], ["As", 0.375, 0.125, 0.2178], ["P", 0.125, 0.875, 0.2178], ["As", 0.375, 0.625, 0.2178], ["P", 0.625, 0.375, 0.2178], ["As", 0.875, 0.125, 0.2178], ["P", 0.625, 0.875, 0.2178], ["As", 0.875, 0.625, 0.2178], ["Ga", 0.0044, 0.25, 0.1743], ["Ga", 0.2456, 0.0, 0.1743], ["Ga", 0.0044, 0.75, 0.1743], ["Ga", 0.2456, 0.5, 0.1743], ["Ga", 0.5044, 0.25, 0.1743], ["Ga", 0.7456, 0.0, 0.1743], ["Ga", 0.5044, 0.75, 0.1743], ["Ga", 0.7456, 0.5, 0.1743], ["P", 0.125, 0.125, 0.1307], ["As", 0.375, 0.375, 0.1307], ["P", 0.125, 0.625, 0.1307], ["As", 0.375, 0.875, 0.1307], ["P", 0.625, 0.125, 0.1307], ["As", 0.875, 0.375, 0.1307], ["P", 0.625, 0.625, 0.1307], ["As", 0.875, 0.875, 0.1307], ["Ga", 0.9994, 0.002, 0.0853], ["Ga", 0.2495, 0.2474, 0.0852], ["Ga", 0.0043, 0.5015, 0.0854], ["Ga", 0.2468, 0.7536, 0.0867], ["Ga", 0.5029, 0.0027, 0.085], ["Ga", 0.7561, 0.2456, 0.0885], ["Ga", 0.5009, 0.5037, 0.0879], ["Ga", 0.7492, 0.7589, 0.0847], ["P", 0.1362, 0.3814, 0.0403], ["As", 0.3725, 0.1223, 0.0377], ["P", 0.1292, 0.8844, 0.0425], ["As", 0.3824, 0.6387, 0.0432], ["P", 0.635, 0.3766, 0.0509], ["As", 0.8836, 0.137, 0.0375], ["P", 0.6377, 0.9003, 0.0399], ["As", 0.8849, 0.6367, 0.0413], ["Ga", 0.041, 0.2476, 0.9938], ["Ga", 0.2247, 0.0106, 0.9905], ["Ga", 0.0284, 0.7526, 0.9969], ["Ga", 0.2496, 0.5229, 0.9996], ["Ga", 0.5113, 0.2674, 0.0063], ["Ga", 0.72, 0.0637, 0.9898], ["Ga", 0.5224, 0.764, 0.0015], ["Ga", 0.7253, 0.5224, 0.0092], ["Al", 0.3628, 0.9216, 0.5167], ["O", 0.0303, 0.3925, 0.7698], ["Al", 0.7662, 0.5458, 0.5856], ["O", 0.7867, 0.3041, 0.4823], ["O", 0.6155, 0.1722, 0.7844], ["O", 0.8229, 0.2222, 0.8127], ["Al", 0.6588, 0.1758, 0.6784], ["O", 0.1759, 0.9834, 0.8669], ["Al", 0.6266, 0.5883, 0.5204], ["O", 0.1966, 0.262, 0.5703], ["O", 0.283, 0.055, 0.5277], ["Al", 0.9311, 0.6473, 0.8723], ["Al", 0.8493, 0.8425, 0.7977], ["O", 0.0012, 0.4475, 0.4897], ["O", 0.983, 0.8576, 0.9538], ["O", 0.136, 0.4745, 0.6184], ["O", 0.809, 0.0481, 0.9381], ["Al", 0.9616, 0.5299, 0.7849], ["O", 0.9574, 0.6181, 0.7397], ["Al", 0.5224, 0.7949, 0.5849], ["Al", 0.1697, 0.8896, 0.6704], ["Al", 0.9628, 0.2477, 0.7857], ["Al", 0.3604, 0.3268, 0.8559], ["Al", 0.2543, 0.4136, 0.5835], ["Al", 0.2277, 0.8268, 0.592], ["Al", 0.4554, 0.0142, 0.6948], ["Al", 0.8688, 0.3903, 0.5152], ["Al", 0.8536, 0.3353, 0.7001], ["Al", 0.9673, 0.7441, 0.561], ["O", 0.3755, 0.8365, 0.5659], ["O", 0.1931, 0.2469, 0.7239], ["O", 0.2425, 0.8714, 0.485], ["Al", 0.5218, 0.4791, 0.8106], ["O", 0.6317, 0.6304, 0.714], ["O", 0.5163, 0.581, 0.9123], ["Al", 0.8711, 0.4307, 0.9197], ["O", 0.5606, 0.631, 0.8288], ["O", 0.0557, 0.0539, 0.5523], ["O", 0.1333, 0.8012, 0.7201], ["Al", 0.2312, 0.5797, 0.6463], ["O", 0.1761, 0.5411, 0.6992], ["O", 0.5389, 0.0918, 0.6516], ["O", 0.6458, 0.6366, 0.4633], ["Al", 0.3735, 0.4192, 0.5141], ["O", 0.9997, 0.9506, 0.4823], ["Al", 0.7135, 0.2788, 0.8475], ["O", 0.5512, 0.8851, 0.7068], ["Al", 0.3425, 0.1979, 0.5427], ["O", 0.4948, 0.5039, 0.4964], ["Al", 0.1589, 0.686, 0.8435], ["O", 0.8034, 0.544, 0.7899], ["O", 0.8076, 0.2999, 0.8922], ["O", 0.2331, 0.2625, 0.8751], ["O", 0.2251, 0.7411, 0.6414], ["O", 0.3793, 0.8125, 0.8731], ["O", 0.7146, 0.1661, 0.5907], ["O", 0.6043, 0.5346, 0.5787], ["O", 0.7849, 0.7749, 0.7519], ["O", 0.121, 0.6305, 0.4668], ["O", 0.0038, 0.5912, 0.5586], ["O", 0.5981, 0.1688, 0.9657], ["O", 0.9798, 0.6527, 0.6564], ["Al", 0.1158, 0.3809, 0.7187], ["Al", 0.0655, 0.6627, 0.7047], ["Al", 0.7188, 0.9095, 0.7262], ["O", 0.7355, 0.9726, 0.5241], ["O", 0.4548, 0.3181, 0.9036], ["Al", 0.7607, 0.131, 0.7657], ["Al", 0.5037, 0.5452, 0.6208], ["O", 0.7925, 0.5581, 0.8834], ["Al", 0.5061, 0.2615, 0.756], ["O", 0.8262, 0.7322, 0.8374], ["O", 0.9749, 0.1521, 0.6165], ["O", 0.0024, 0.8933, 0.7997], ["Al", 0.3087, 0.9171, 0.8319], ["O", 0.1491, 0.1417, 0.9613], ["O", 0.0028, 0.5243, 0.9078], ["O", 0.7712, 0.4639, 0.7137], ["O", 0.0482, 0.1356, 0.8045], ["O", 0.9463, 0.9288, 0.8799], ["Al", 0.5926, 0.0762, 0.5981], ["O", 0.7851, 0.2543, 0.6597], ["Al", 0.6054, 0.4563, 0.7101], ["Al", 0.3803, 0.9049, 0.9199], ["O", 0.9, 0.8841, 0.5928], ["Al", 0.6028, 0.0509, 0.5104], ["O", 0.5222, 0.7104, 0.6327], ["O", 0.9258, 0.2967, 0.5569], ["O", 0.6278, 0.6434, 0.9852], ["O", 0.1808, 0.9587, 0.6178], ["O", 0.9419, 0.3001, 0.9514], ["O", 0.1157, 0.7984, 0.5566], ["O", 0.0342, 0.5997, 0.8266], ["Al", 0.8496, 0.8931, 0.9228], ["Al", 0.7188, 0.5894, 0.8347], ["O", 0.1347, 0.114, 0.4609], ["O", 0.7131, 0.0655, 0.7133], ["O", 0.7725, 0.9753, 0.7803], ["O", 0.225, 0.9102, 0.9418], ["O", 0.7725, 0.5138, 0.5303], ["Al", 0.9852, 0.4953, 0.6365], ["O", 0.8052, 0.6975, 0.5995], ["Al", 0.5161, 0.1709, 0.9154], ["Al", 0.515, 0.1222, 0.8236], ["Al", 0.8526, 0.9077, 0.4927], ["O", 0.0177, 0.1375, 0.889], ["O", 0.5134, 0.4305, 0.7585], ["Al", 0.1352, 0.0062, 0.5065], ["O", 0.6062, 0.1649, 0.8681], ["O", 0.239, 0.4931, 0.5323], ["O", 0.8058, 0.8818, 0.4431], ["Al", 0.6047, 0.7517, 0.6796], ["O", 0.7573, 0.7683, 0.9241], ["O", 0.2296, 0.9967, 0.7739], ["Al", 0.1361, 0.8725, 0.7705], ["O", 0.6035, 0.2862, 0.7117], ["O", 0.4377, 0.9936, 0.8219], ["Al", 0.4326, 0.4515, 0.9339], ["O", 0.6188, 0.1192, 0.4599], ["O", 0.5024, 0.1084, 0.5513], ["O", 0.4232, 0.1349, 0.732], ["O", 0.4249, 0.2542, 0.8113], ["O", 0.3466, 0.5297, 0.6128], ["Al", 0.1535, 0.5788, 0.921], ["O", 0.0703, 0.7351, 0.888], ["O", 0.4685, 0.8425, 0.9572], ["O", 0.2739, 0.4859, 0.9427], ["O", 0.0054, 0.902, 0.6597], ["O", 0.3302, 0.2817, 0.4891], ["O", 0.9943, 0.3936, 0.682], ["O", 0.4556, 0.4057, 0.9845], ["O", 0.7625, 0.4928, 0.954], ["O", 0.2228, 0.7883, 0.8087], ["Al", 0.0499, 0.2028, 0.5698], ["O", 0.4943, 0.9452, 0.4876], ["Al", 0.8909, 0.1819, 0.9167], ["O", 0.2914, 0.9885, 0.6922], ["Al", 0.1745, 0.1443, 0.9014], ["Al", 0.6818, 0.6271, 0.9313], ["O", 0.257, 0.617, 0.8783], ["O", 0.8561, 0.779, 0.5237], ["O", 0.8777, 0.2244, 0.7388], ["Al", 0.0261, 0.0256, 0.8417], ["O", 0.7529, 0.8223, 0.6743], ["O", 0.4008, 0.0632, 0.9138], ["Al", 0.7465, 0.8402, 0.5627], ["Al", 0.0187, 0.9942, 0.6081], ["Al", 0.8846, 0.7949, 0.6432], ["O", 0.3964, 0.3436, 0.5623], ["O", 0.535, 0.4627, 0.6627], ["Al", 0.7824, 0.6159, 0.7378], ["Al", 0.2638, 0.1077, 0.7355], ["O", 0.1342, 0.6397, 0.9734], ["O", 0.6503, 0.4184, 0.8346], ["O", 0.6213, 0.9167, 0.5938], ["Al", 0.0971, 0.5535, 0.5172], ["O", 0.614, 0.7402, 0.5435], ["Al", 0.0883, 0.8838, 0.9097], ["Al", 0.4255, 0.6414, 0.8686], ["O", 0.8505, 0.4412, 0.6145], ["O", 0.393, 0.4795, 0.8421], ["Al", 0.8394, 0.248, 0.6067]]}, "structure_after_r2scan": {"lattice_angstrom": [[11.115, 0.0, 0.0], [0.0, 11.115, 0.0], [0.0, 0.0, 31.89]], "sites_fractional": [["Ga", 0.0159, 0.0133, 0.4305], ["Ga", 0.242, 0.2229, 0.4429], ["Ga", 0.024, 0.5047, 0.4368], ["Ga", 0.2088, 0.7535, 0.4441], ["Ga", 0.5208, 0.997, 0.4322], ["Ga", 0.7225, 0.2346, 0.4383], ["Ga", 0.5295, 0.5281, 0.4391], ["Ga", 0.732, 0.7391, 0.4303], ["P", 0.1354, 0.3658, 0.3967], ["As", 0.3755, 0.1176, 0.3944], ["P", 0.1199, 0.8707, 0.3902], ["As", 0.3678, 0.6327, 0.4012], ["P", 0.6181, 0.3756, 0.3949], ["As", 0.8679, 0.1278, 0.3934], ["P", 0.6148, 0.8635, 0.3866], ["As", 0.8782, 0.614, 0.3944], ["Ga", 0.0032, 0.2505, 0.3502], ["Ga", 0.2455, 0.9967, 0.3487], ["Ga", 0.9988, 0.7442, 0.3484], ["Ga", 0.2486, 0.4997, 0.3518], ["Ga", 0.5008, 0.249, 0.3497], ["Ga", 0.7441, 0.9964, 0.3489], ["Ga", 0.4907, 0.7415, 0.3478], ["Ga", 0.7441, 0.4947, 0.3497], ["P", 0.125, 0.125, 0.305], ["As", 0.375, 0.375, 0.305], ["P", 0.125, 0.625, 0.305], ["As", 0.375, 0.875, 0.305], ["P", 0.625, 0.125, 0.305], ["As", 0.875, 0.375, 0.305], ["P", 0.625, 0.625, 0.305], ["As", 0.875, 0.875, 0.305], ["Ga", 0.0044, 0.0, 0.2614], ["Ga", 0.2456, 0.25, 0.2614], ["Ga", 0.0044, 0.5, 0.2614], ["Ga", 0.2456, 0.75, 0.2614], ["Ga", 0.5044, 0.0, 0.2614], ["Ga", 0.7456, 0.25, 0.2614], ["Ga", 0.5044, 0.5, 0.2614], ["Ga", 0.7456, 0.75, 0.2614], ["P", 0.125, 0.375, 0.2178], ["As", 0.375, 0.125, 0.2178], ["P", 0.125, 0.875, 0.2178], ["As", 0.375, 0.625, 0.2178], ["P", 0.625, 0.375, 0.2178], ["As", 0.875, 0.125, 0.2178], ["P", 0.625, 0.875, 0.2178], ["As", 0.875, 0.625, 0.2178], ["Ga", 0.0044, 0.25, 0.1743], ["Ga", 0.2456, 0.0, 0.1743], ["Ga", 0.0044, 0.75, 0.1743], ["Ga", 0.2456, 0.5, 0.1743], ["Ga", 0.5044, 0.25, 0.1743], ["Ga", 0.7456, 0.0, 0.1743], ["Ga", 0.5044, 0.75, 0.1743], ["Ga", 0.7456, 0.5, 0.1743], ["P", 0.125, 0.125, 0.1307], ["As", 0.375, 0.375, 0.1307], ["P", 0.125, 0.625, 0.1307], ["As", 0.375, 0.875, 0.1307], ["P", 0.625, 0.125, 0.1307], ["As", 0.875, 0.375, 0.1307], ["P", 0.625, 0.625, 0.1307], ["As", 0.875, 0.875, 0.1307], ["Ga", 0.9992, 0.0012, 0.0854], ["Ga", 0.248, 0.2466, 0.0851], ["Ga", 0.0038, 0.5011, 0.0858], ["Ga", 0.2463, 0.752, 0.0869], ["Ga", 0.5019, 0.0034, 0.085], ["Ga", 0.7565, 0.2438, 0.0886], ["Ga", 0.5008, 0.5033, 0.088], ["Ga", 0.7477, 0.758, 0.0851], ["P", 0.1306, 0.3777, 0.0409], ["As", 0.3666, 0.1174, 0.0373], ["P", 0.1253, 0.8789, 0.0432], ["As", 0.379, 0.6342, 0.0427], ["P", 0.6314, 0.3719, 0.0517], ["As", 0.8796, 0.1312, 0.0371], ["P", 0.6352, 0.8971, 0.0404], ["As", 0.8802, 0.6321, 0.0416], ["Ga", 0.0363, 0.2426, 0.9942], ["Ga", 0.2185, 0.0042, 0.9908], ["Ga", 0.0233, 0.7475, 0.9977], ["Ga", 0.2439, 0.5175, 0.0002], ["Ga", 0.5069, 0.2632, 0.0073], ["Ga", 0.7129, 0.0583, 0.9904], ["Ga", 0.5189, 0.7603, 0.0021], ["Ga", 0.72, 0.5175, 0.0101], ["Al", 0.3624, 0.9152, 0.5173], ["O", 0.0239, 0.3841, 0.7702], ["Al", 0.7637, 0.5382, 0.5861], ["O", 0.7866, 0.2985, 0.4829], ["O", 0.6094, 0.1636, 0.7852], ["O", 0.8162, 0.2144, 0.8136], ["Al", 0.6552, 0.1673, 0.6791], ["O", 0.1689, 0.9753, 0.8675], ["Al", 0.6255, 0.5813, 0.5211], ["O", 0.194, 0.2537, 0.5714], ["O", 0.2821, 0.0478, 0.5287], ["Al", 0.9241, 0.6395, 0.8731], ["Al", 0.8429, 0.834, 0.7986], ["O", 0.0009, 0.4409, 0.4904], ["O", 0.9763, 0.8522, 0.9546], ["O", 0.1333, 0.4657, 0.6192], ["O", 0.8025, 0.0419, 0.939], ["Al", 0.955, 0.5217, 0.7854], ["O", 0.9519, 0.6094, 0.7401], ["Al", 0.5201, 0.7865, 0.5854], ["Al", 0.1662, 0.8808, 0.6713], ["Al", 0.956, 0.2392, 0.7864], ["Al", 0.3538, 0.3188, 0.8565], ["Al", 0.252, 0.4053, 0.5843], ["Al", 0.2257, 0.819, 0.5928], ["Al", 0.4512, 0.0055, 0.6958], ["Al", 0.8686, 0.3841, 0.5162], ["Al", 0.8488, 0.3272, 0.7009], ["Al", 0.9655, 0.737, 0.5615], ["O", 0.3734, 0.8295, 0.5666], ["O", 0.1882, 0.2385, 0.7248], ["O", 0.2423, 0.866, 0.4855], ["Al", 0.5149, 0.4709, 0.8114], ["O", 0.6259, 0.6216, 0.7149], ["O", 0.5086, 0.5755, 0.9137], ["Al", 0.8637, 0.4238, 0.9206], ["O", 0.554, 0.6228, 0.8296], ["O", 0.0546, 0.0459, 0.5532], ["O", 0.128, 0.7925, 0.7208], ["Al", 0.2283, 0.5714, 0.6469], ["O", 0.1714, 0.5326, 0.6997], ["O", 0.535, 0.0831, 0.6526], ["O", 0.6452, 0.6302, 0.4639], ["Al", 0.3729, 0.4113, 0.5151], ["O", 0.999, 0.9438, 0.4831], ["Al", 0.7067, 0.2711, 0.8483], ["O", 0.5467, 0.8759, 0.7075], ["Al", 0.3405, 0.1907, 0.5439], ["O", 0.4938, 0.4969, 0.4972], ["Al", 0.1514, 0.6778, 0.8443], ["O", 0.7969, 0.5358, 0.7906], ["O", 0.8004, 0.2933, 0.893], ["O", 0.2264, 0.2543, 0.8757], ["O", 0.2236, 0.7329, 0.6422], ["O", 0.3726, 0.8051, 0.8739], ["O", 0.7117, 0.1576, 0.5918], ["O", 0.6019, 0.5266, 0.5792], ["O", 0.7784, 0.7659, 0.7529], ["O", 0.1209, 0.6243, 0.4673], ["O", 0.0031, 0.5847, 0.559], ["O", 0.5905, 0.1625, 0.9665], ["O", 0.9762, 0.6437, 0.6569], ["Al", 0.1112, 0.3727, 0.7193], ["Al", 0.0605, 0.6541, 0.7053], ["Al", 0.7145, 0.9009, 0.7269], ["O", 0.7344, 0.9662, 0.525], ["O", 0.4476, 0.3114, 0.9045], ["Al", 0.7546, 0.1224, 0.7666], ["Al", 0.5011, 0.5361, 0.6213], ["O", 0.7856, 0.5505, 0.8841], ["Al", 0.501, 0.2531, 0.7566], ["O", 0.8191, 0.7244, 0.8384], ["O", 0.9722, 0.1435, 0.6173], ["O", 0.9961, 0.8849, 0.8004], ["Al", 0.3017, 0.909, 0.8324], ["O", 0.1435, 0.1354, 0.9618], ["O", 0.9955, 0.5172, 0.909], ["O", 0.7661, 0.4552, 0.7146], ["O", 0.0409, 0.1269, 0.8051], ["O", 0.9388, 0.9216, 0.8806], ["Al", 0.5897, 0.068, 0.5991], ["O", 0.7817, 0.2457, 0.6605], ["Al", 0.6003, 0.4473, 0.7109], ["Al", 0.3728, 0.8983, 0.9206], ["O", 0.8979, 0.8762, 0.5935], ["Al", 0.6023, 0.0454, 0.5111], ["O", 0.5196, 0.7016, 0.6331], ["O", 0.9232, 0.2886, 0.5578], ["O", 0.6226, 0.6381, 0.9863], ["O", 0.1788, 0.9501, 0.6188], ["O", 0.9347, 0.294, 0.9524], ["O", 0.1135, 0.7922, 0.5574], ["O", 0.0268, 0.591, 0.8273], ["Al", 0.8428, 0.8866, 0.9238], ["Al", 0.7122, 0.5814, 0.8354], ["O", 0.1348, 0.1072, 0.4615], ["O", 0.7086, 0.0569, 0.7141], ["O", 0.7669, 0.9669, 0.7812], ["O", 0.2174, 0.9031, 0.9423], ["O", 0.7713, 0.5069, 0.531], ["Al", 0.9822, 0.4862, 0.6371], ["O", 0.8024, 0.6897, 0.6001], ["Al", 0.5092, 0.1643, 0.9161], ["Al", 0.5087, 0.1137, 0.8243], ["Al", 0.8516, 0.9018, 0.4936], ["O", 0.01, 0.1303, 0.8896], ["O", 0.5078, 0.422, 0.7593], ["Al", 0.1344, 0.9995, 0.5073], ["O", 0.5995, 0.1572, 0.8689], ["O", 0.2379, 0.4853, 0.5331], ["O", 0.8041, 0.8777, 0.444], ["Al", 0.6011, 0.7428, 0.6803], ["O", 0.7509, 0.7615, 0.9256], ["O", 0.2236, 0.9884, 0.7747], ["Al", 0.1298, 0.8646, 0.7711], ["O", 0.5993, 0.2772, 0.7124], ["O", 0.431, 0.9853, 0.8226], ["Al", 0.4254, 0.4451, 0.9348], ["O", 0.6183, 0.1145, 0.4606], ["O", 0.501, 0.1011, 0.5521], ["O", 0.418, 0.1261, 0.7328], ["O", 0.4194, 0.2461, 0.812], ["O", 0.344, 0.5215, 0.6136], ["Al", 0.1465, 0.5719, 0.9218], ["O", 0.0633, 0.7273, 0.8888], ["O", 0.4618, 0.8371, 0.9579], ["O", 0.2667, 0.4788, 0.9436], ["O", 0.0022, 0.8934, 0.6604], ["O", 0.3302, 0.2736, 0.4901], ["O", 0.9897, 0.3852, 0.6828], ["O", 0.4486, 0.4001, 0.9855], ["O", 0.7558, 0.4859, 0.9551], ["O", 0.2155, 0.7802, 0.8095], ["Al", 0.0473, 0.1946, 0.5707], ["O", 0.4942, 0.9391, 0.4883], ["Al", 0.8839, 0.1758, 0.9176], ["O", 0.2875, 0.9795, 0.6931], ["Al", 0.1666, 0.1366, 0.9019], ["Al", 0.6753, 0.6201, 0.9323], ["O", 0.2502, 0.61, 0.8791], ["O", 0.8544, 0.7725, 0.5243], ["O", 0.8712, 0.2159, 0.7396], ["Al", 0.0189, 0.0178, 0.8424], ["O", 0.7494, 0.8131, 0.6751], ["O", 0.3942, 0.0566, 0.915], ["Al", 0.7444, 0.8325, 0.5633], ["Al", 0.017, 0.9858, 0.6089], ["Al", 0.8813, 0.7866, 0.6439], ["O", 0.3948, 0.3361, 0.5633], ["O", 0.5313, 0.4538, 0.6634], ["Al", 0.7767, 0.6074, 0.7386], ["Al", 0.2585, 0.099, 0.7362], ["O", 0.1279, 0.6334, 0.9743], ["O", 0.6433, 0.4105, 0.8355], ["O", 0.6187, 0.9084, 0.5946], ["Al", 0.0969, 0.5473, 0.5177], ["O", 0.612, 0.7331, 0.544], ["Al", 0.0809, 0.8763, 0.9102], ["Al", 0.4187, 0.6338, 0.8692], ["O", 0.8471, 0.4333, 0.6153], ["O", 0.386, 0.4714, 0.8428], ["Al", 0.8367, 0.2395, 0.6076]]}, "definitions": "The barrier for holes is the channel's valence edge less the insulator's, and that for electrons is the insulator's conduction edge less the channel's. By our own rule, the glass's valence edge passes over one filled level for every 20 anions, which in oxides usually puts it 0.2 to 0.7 eV under the highest, and with nitrogen can put it further. Its conduction edge passes over up to as many empty levels that are spread over fewer than ten atoms.", "run_times": ["r²SCAN and HSE06 on the channel's crystal in our DFT code (8 atoms): 49 s on 16 vCPUs (AMD EPYC).", "melt, quench and vibrations of the glass with PET-MAD, 6 runs (125 atoms): 1,840 to 2,189 s each on 4 vCPUs (Intel Xeon).", "r²SCAN relaxation of the glass in our DFT code, 6 runs (125 atoms): 111 to 282 s each on 16 vCPUs (AMD EPYC, Intel Xeon).", "levels of the glass in our DFT code, once with HSE06 and twice with dielectric-dependent PBE0, 6 runs (125 atoms): 141 to 354 s each on 16 vCPUs (AMD EPYC, Intel Xeon).", "melt and quench of the insulator on the channel with PET-MAD, 10 runs (250 atoms): 616 to 1,339 s each on 16 vCPUs (AMD EPYC, Intel Xeon).", "r²SCAN relaxation of the stack in our DFT code, 10 runs (250 atoms): 90 to 268 s each on 16 vCPUs (AMD EPYC)."]}